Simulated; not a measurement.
{"formula": "ZnIn2O4", "space_group": "Pnma", "property": "refractive index and optical absorption", "method": {"name": "r²SCAN by independent particles, moved to HSE06's gap, without excitons, local fields, phonons or spin–orbit coupling", "program": "dft", "known_error": "In our tests on 54 crystals with direct gaps over 1.2 eV, it missed the refractive index measured below the gap by 3% on average, while Abbe numbers were about a quarter too high, and absorption near the edge was often only half the measured."}, "notes": ["The onsets share the error of HSE06's gap. In our tests on 31 oxides and halides of Zn, Cd, Ga, In, Ge, Sn or Sb, HSE06's gap was nearly always narrower than the measured one, by 0.55 eV on average.", "The remaining notes are on the crystal's structure and ground state.", "The gap of an oxide of Zn, Cd, In or tetravalent Sn in r²SCAN is often half the real one."], "caution": "The crystal's structure or ground state is in some doubt; see the notes after the results.", "values": {"refractive_index_at_long_wavelengths": 1.99, "electronic_permittivity": 3.95, "refractive_index_at_589_nm": 2.06, "refractive_index_at_589_nm_by_polarisation": {"along a": 2.07, "along b": 2.03, "along c": 2.06}, "birefringence_at_long_wavelengths": 0.02, "birefringence_at_589_nm": 0.034, "abbe_number": null, "onset_of_direct_absorption_at_1_per_μm_eV": 3.01, "onset_above_band_gap_eV": 0.71, "onset_of_direct_absorption_at_10_per_μm_eV": 4.07, "direct_absorption_at_589_nm_per_μm": 0, "efficiency_of_an_ideal_solar_cell_0.5_μm_thick_by_direct_absorption_percent": 6.1}, "structure": {"cell": {"a": 10.41, "b": 3.284, "c": 10.536}, "sites": [["Zn", "4c", 0.1307, 0.25, 0.0833], ["In", "4c", 0.1115, 0.25, 0.4178], ["In", "4c", 0.139, 0.25, 0.7852], ["O", "4c", 0.0244, 0.25, 0.6132], ["O", "4c", 0.2261, 0.25, 0.2425], ["O", "4c", 0.261, 0.25, 0.9615], ["O", "4c", 0.4591, 0.25, 0.3746]], "relaxed_in": "r²SCAN", "starting_structure": "a calculated one from the Alexandria database"}, "ground_state": {"method": "r²SCAN", "program": "dft", "energy_above_hull_meV_per_atom": 73, "magnetic_order": "none"}, "notes_on_the_results": {"notes": ["Every transition is moved up by 1.05 eV, which makes the least direct gap 2.31 eV, as in HSE06. The band gap in HSE06 is 2.29 eV, and without phonons nothing is absorbed between the two.", "The transition across r²SCAN's least direct gap, at Γ, is forbidden or nearly so: its Kane energy 2|p|²/m is under 0.01 eV. The first transition at that point whose mean Kane energy is 1 eV or more lies 0.71 eV higher.", "Direct absorption that is under 1 per μm, but can still matter in a thick piece, begins at the least direct gap of 2.31 eV.", "Some polarisation reaches 1 per μm at 2.79 eV, and at 3.53 eV all of them do, a spread of 0.74 eV. By axis, it is first reached at 3.07 eV along a, 3.53 eV along b and 2.79 eV along c.", "The mean index rises by 0.0642 from 656 to 486 nm, for an Abbe number of 16.4, which doesn't count, since the crystal absorbs at or near those wavelengths.", "Sunlight (AM1.5G) offers 9.1 mA/cm² above the band gap of 2.29 eV, of which a film 500 nm thick on a mirror, with no reflection at its front, absorbs 3.4. With only the radiative loss of a perfect absorber with that gap, a film's efficiency would be 6.1%.", "The remaining notes are on the crystal's structure and ground state.", "Another structure of this formula, one from the Materials Project in space group Fd-3m, lies 40 meV per atom below the crystal."]}, "run_times": {"this_property": ["HSE06 single point with band energies (28 atoms, 48 k-points, bands at 1 k-point): 54 s on 16 vCPUs (AMD EPYC).", "r²SCAN single point with independent-particle optics, 2 runs (28 atoms, 48 k-points): 37 s (1 k-point for the optics, 36 empty bands) and 12 min (80 empty bands) on 4 vCPUs (AMD EPYC).", "Together these used 64 vCPU-minutes."]}}